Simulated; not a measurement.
{"formula": "CmPd3", "space_group": "Pm-3m", "property": "plasma frequency and Fermi velocity", "method": {"name": "r²SCAN", "program": "The DFT code and BoltzTraP2 26.3.1", "known_error": "In our tests on 28 metals, its plasma frequencies missed the measured ones by 13% in the median and were mostly too high, most of all in the magnets Fe and FeSn, at 1.7 and 2.6 times the measured."}, "notes": ["BoltzTraP2 interpolated the bands from 357 irreducible k-points. The sums over the Fermi surface are at 300 K, without spin–orbit coupling. The plasma frequency is Drude's, unscreened. All electrons are taken to have one mean free path λ, which isn't calculated. Correlations that make electrons heavier are left out.", "In reality an actinide's 5f bands are much changed by spin–orbit coupling and by correlation, which are left out, so these figures are only a rough guide wherever those bands reach the Fermi level.", "These are the figures of the magnetic order that is given, and can change much with that order.", "The remaining notes are on the crystal's structure and ground state.", "Nearly all the compounds of Cm from which the hull is built are copies of like elements' compounds, so a missing competing phase is likelier than usual.", "r²SCAN can choose the wrong magnetic order in a metal."], "values": {"plasma_frequency_eV": 4.64, "rms_fermi_velocity_1e5_m_per_s": 7.71, "resistivity_times_mean_free_path_1e-16_ohm_m2": 18.1}, "structure": {"cell": {"a": 4.139}, "sites": [["Cm", "1a", 0, 0, 0], ["Pd", "3c", 0, 0.5, 0.5]], "relaxed_in": "r²SCAN", "starting_structure": "a measured one from the Crystallography Open Database"}, "ground_state": {"method": "r²SCAN", "program": "dft", "energy_above_hull_meV_per_atom": 0, "magnetic_order": "antiferromagnetic"}, "notes_on_the_results": {"notes": ["On their own k-mesh, these sums have 0.25 states per eV and atom at the Fermi level."]}, "run_times": {"this_property": ["r²SCAN single point with band energies, 5 runs (8 atoms, 1,728 k-points, spin-polarised): from 63 s (bands at 64 k-points) to 82 s (bands at 150 k-points) on 16 vCPUs (AMD EPYC), summing to 6.2 min.", "BoltzTraP2, band interpolation and Boltzmann transport, 3 runs (8 atoms, 8 bands): from 11 s (64 irreducible k-points) to 20 s (357 irreducible k-points) on 4 vCPUs (Intel Xeon), summing to 44 s.", "Together these used 1.7 vCPU-hours."]}}